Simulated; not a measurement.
{"formula": "ZnAlAsS", "space_group": "R3m", "property": "band gap under pressure", "method": {"name": "r²SCAN, from cells of slightly less and more volume with the shape and atoms relaxed, at 0 K", "program": "dft", "known_error": "In our tests of r²SCAN on nine mostly stiff crystals without moments, the gap's dE/d ln V was on average 1.0 eV from the measured one and its dE/dP 7 meV per GPa, though a soft crystal's error per GPa can be many times that."}, "notes": ["The remaining notes are on the crystal's structure and ground state.", "The gap in r²SCAN is typically 20 to 30% too narrow, by our tests."], "values": {"gap_slope_with_pressure_meV_per_GPa": 42.1, "gap_slope_with_log_volume_eV": -3.14, "least_direct_gap_slope_with_log_volume_eV": -3.14, "hydrostatic_bulk_modulus_GPa": 74.5}, "structure": {"cell": {"a": 3.932, "c": 19.067}, "sites": [["Zn", "3a", 0, 0, 0], ["Al", "3a", 0, 0, 0.4972], ["As", "3a", 0, 0, 0.8733], ["S", "3a", 0, 0, 0.3762]], "relaxed_in": "r²SCAN", "starting_structure": "a calculated one from the Alexandria database"}, "ground_state": {"method": "r²SCAN", "program": "dft", "energy_above_hull_meV_per_atom": 3, "band_gap_eV": 1.82, "magnetic_order": "none"}, "notes_on_the_results": {"notes": ["With 2% less and more volume (steps of 0.02 in ln V), and the shape and atoms relaxed, the pressure changes by +1.55 and −1.43 GPa, which is a bulk modulus of 74.5 GPa. Each 1% of volume changes a by 0.34% and c by 0.31%.", "The r²SCAN gap changes by +62 meV when squeezed and by −64 meV when stretched, so dE/d ln V is −3.14 eV and dE/dP is 42.1 meV per GPa.", "The gap stays direct, so the least direct gap has nearly the same slope."]}, "run_times": {"this_property": ["r²SCAN relaxation in a fixed cell, 5 runs (4 atoms, 500 k-points): from 7 s (2 steps) to 34 s (5 steps) on 4 vCPUs (AMD EPYC), summing to 76 s.", "r²SCAN single point with band energies, 3 runs (4 atoms, 108 k-points): from 4 s to 7 s (both of those: bands at 46 k-points) on 4 vCPUs (AMD EPYC), summing to 17 s.", "Together these used 6.2 vCPU-minutes."]}}